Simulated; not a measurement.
{"property": "formation energy and charge levels of a defect in a 2D semiconductor or insulator", "host": "monolayer h-BN (honeycomb)", "formula": "BN", "defect": "an adatom of P", "symbol": "P_ad", "series": ["Adatoms on monolayer h-BN, with what is put in changing", "Monolayers with P as an adatom, with the host changing"], "method": "Plane-wave PAW DFT in our DFT code, on a free-standing monolayer that repeats only in its plane, with no symmetry and no vibrations. r²SCAN+rVV10 made 97 rough relaxations in a cell of 50 sites at one k-point, from different sites, remade bonds, random moves and net spins, and from the lowest neutral shapes among 120 relaxations in the learned potential PET-MAD and in another. r²SCAN+rVV10 relaxed the lowest few at each charge in the main cell of 162 sites at Γ, and HSE06, which has no dispersion here, relaxed the lowest few of those, and each charge's shape at the next. r²SCAN+rVV10 also tried HSE06's lowest. rev-vdW-DF2 relaxed only r²SCAN+rVV10's lowest, or failing that HSE06's. Each of these three functionals has its own lattice, which is held. Forces were brought under 0.025 eV/Å. The charges from −2 to +2 were tried. The screened hybrid is a single point on HSE06's structure. It is r²SCAN with a share of exact exchange that follows the sheet's calculated screening, from 18% at short range to 100% at long range. Spin–orbit coupling is only in the values that name it, which are single points with any moment along the normal. Each listed charge's lowest state in the main cell was tested by our DFT code's search for lower electronic states. A charged cell is corrected to a lone defect by our own form of the dielectric-slab correction (after Komsa and others, Phys. Rev. X 4, 031044), with r²SCAN+rVV10's static polarisabilities and the far atoms' potentials.", "lab_check_and_known_error": "This kind missed its lab check for levels, sites and ionisation energies, and passed it for the type of doping. The levels were measured by tunnelling in Mo and W dichalcogenides on substrates, while these sheets are free, and are themselves uncertain by 0.1 to 0.35 eV. With spin–orbit shifts added, HSE06's one-electron levels missed 21 measured depths by 0.30 eV on average (14% of the gap, against a mark of 10%), mostly by being shallower, and ordered 87% of clearly different pairs rightly. Its charge transition levels missed 12 by 0.29 eV (15%), the screened hybrid's by 0.27 (14%), and both ordered only 55% rightly. HSE06 had the measured type of doping in 24 of 26 cases, and the site, shape or spin in 10 of 14, some of them measured on thicker crystals, and two hosts' ionisation energies missed by 3% on average. Before doubtful measurements were set aside those were 25 of 29, 10 of 15 and, for three hosts, 6%. No formation energy was checked against a measurement. In r²SCAN+rVV10, and mostly in Mo and W dichalcogenides, a cell about twice as large moved formation energies and levels by 0.02 eV on average (under 1% of the mean energy or gap), though a shallow carrier's can move by 0.2. In that functional VASP repeated 49 formation energies to 0.02 eV on average (0.7% of their mean size), and 99 levels to under 0.01 eV (0.3% of the gap). In 59 cases from across this kind, a search with three times the starts found an HSE06 state that was over 0.1 eV lower (4% of a typical gap) at 10 of 195 charges, by up to 0.85 eV, though at none in a Mo or W dichalcogenide.", "definitions": "A defect counts as named while its guests stay near their sites and no other atom leaves its own by most of a bond. Other defects of the same atoms, such as swaps, weren't searched in full. Charge transition levels are thermodynamic, between the lowest shapes and spins found at each charge, and include the weakly screened energy of charging a sheet in vacuum. Of the band gaps, only the screened hybrid's and G₀W₀'s have that energy too, so a level just beyond another method's edge (a negative depth) can be inside a free sheet's gap. The screened hybrid's depths can be a few tenths of an eV too large, as its gap is mostly wider than G₀W₀'s and lacks spin–orbit coupling. A substrate or a dielectric would narrow the gap, and make donors and acceptors shallower. A carrier spreads over the cell if its mean weight on the outer half of the atoms is over 60% of that on all. A charge that is only such a carrier isn't counted, and a method that doesn't hold a charge has no value for its levels. A defect that is positive at mid-gap acts as a donor, and one that is negative as an acceptor, while a neutral one may still be a deep trap. There two charges are given where a level lies within 0.1 eV, and a neutral defect's spread carrier counts as given up. The screening length is 2π times the in-plane polarisability. One-electron levels are Kohn–Sham eigenvalues above that method's valence band, aligned by the far atoms with no charge correction. They're among the ten bands on either side of the last filled one, less those that spread over the cell. Without spin or spin–orbit coupling each holds two electrons. HSE06's solid reservoirs have r²SCAN+rVV10's cells, which are scaled to its own minimum unless they hold layers, chains or molecules. In a limit that is rich in one of the host's elements, the monolayer sets the other's, and no further compound is considered. A method in which the monolayer is unstable against its elements has no such limits. Heights count from the bent sheet, and nearest atoms are in Å from the defect's middle, with z along the normal. Moments are Hirshfeld's. A small v is a vacancy.", "notes": ["The bottom of this sheet's conduction band is a weakly bound state near the vacuum level, so depths from it are less sure.", "P_ad(0) has its shortest bond at 3.65 Å in r²SCAN+rVV10, which has dispersion, against HSE06's 4.08.", "At the charge +2, HSE06 didn't hold a further hole at the defect.", "At the charge -2, r²SCAN+rVV10 didn't hold a further electron at the defect."], "host_values": {"lattice_constants_Å": {"HSE06": [2.495], "r²SCAN+rVV10": [2.499], "rev-vdW-DF2": [2.509]}, "bonds_in_HSE06_Å": {"B–N": [1.44]}, "band_gap_eV": {"HSE06": 5.67, "screened hybrid": 7.72, "r²SCAN+rVV10": 5.21, "rev-vdW-DF2": 4.36, "r²SCAN+rVV10 with spin–orbit coupling": 5.21, "G₀W₀ from r²SCAN, on HSE06's structure": 7.34}, "valence_band_from_the_vacuum_eV": {"HSE06": -6.57, "screened hybrid": -7.85, "r²SCAN+rVV10": -6.04, "rev-vdW-DF2": -5.97, "r²SCAN+rVV10 with spin–orbit coupling": -6.04}, "static_screening_length_in_r²SCAN+rVV10_Å": 8.6, "formation_energy_eV_per_formula_unit": {"HSE06": -2.67, "r²SCAN+rVV10": -2.69, "rev-vdW-DF2": -2.55}}, "formation_energy_when_neutral_eV": {"from black P": {"HSE06": 3.33, "r²SCAN+rVV10": 3.41, "rev-vdW-DF2": 3.49}}, "energy_released_as_the_free_neutral_atom_joins_the_sheet_eV": {"HSE06": 0.01, "r²SCAN+rVV10": 0.13, "rev-vdW-DF2": 0.15}, "charge_with_the_Fermi_level_at_mid_gap": {"HSE06": "0", "screened hybrid": "0", "r²SCAN+rVV10": "0", "rev-vdW-DF2": "0"}, "charges_stable_within_the_gap": {"HSE06": [1, 0, -1], "screened hybrid": [1, 0, -1]}, "charge_transition_levels": [{"transition": "(+1/0)", "from_the_vacuum_eV": {"HSE06": -5.83, "screened hybrid": -5.9, "r²SCAN+rVV10": -5.73, "rev-vdW-DF2": -5.75, "r²SCAN+rVV10 with spin–orbit coupling": -5.73}, "above_the_valence_band_eV": {"HSE06": 0.74, "screened hybrid": 1.94, "r²SCAN+rVV10": 0.31, "rev-vdW-DF2": 0.22, "r²SCAN+rVV10 with spin–orbit coupling": 0.31}, "below_the_conduction_band_eV": {"HSE06": 4.93, "screened hybrid": 5.78, "r²SCAN+rVV10": 4.9, "rev-vdW-DF2": 4.14, "r²SCAN+rVV10 with spin–orbit coupling": 4.9}}, {"transition": "(0/-1)", "from_the_vacuum_eV": {"HSE06": -2.44, "screened hybrid": -2.35, "r²SCAN+rVV10": -2.52, "rev-vdW-DF2": -2.99, "r²SCAN+rVV10 with spin–orbit coupling": -2.52}, "above_the_valence_band_eV": {"HSE06": 4.12, "screened hybrid": 5.49, "r²SCAN+rVV10": 3.52, "rev-vdW-DF2": 2.98, "r²SCAN+rVV10 with spin–orbit coupling": 3.52}, "below_the_conduction_band_eV": {"HSE06": 1.54, "screened hybrid": 2.23, "r²SCAN+rVV10": 1.69, "rev-vdW-DF2": 1.38, "r²SCAN+rVV10 with spin–orbit coupling": 1.69}}], "agreement_of_the_methods": "HSE06, r²SCAN+rVV10 and rev-vdW-DF2 agree on the sign of the formation energy from the elements, and span 0.16 eV, or 5% of the largest. HSE06, screened hybrid, r²SCAN+rVV10 and rev-vdW-DF2 agree on its charge at mid-gap. From the vacuum, the 4 functionals' (+1/0) levels span 0.17 eV, or 3% of HSE06's gap. From the vacuum, the 4 functionals' (0/-1) levels span 0.64 eV, or 11% of HSE06's gap.", "states": [{"charge": 1, "method": "HSE06", "net_spin_μB": 2, "structure": "One P lies 2.12 Å from the sheet's middle plane, in line with a site of N along the normal, with 1 N at 1.84 Å. The sheet bends by 0.3 Å across the cell.", "largest_moments_μB": ["P 1.64", "N 0.09"], "Bader_charges_e": ["P +0.71"], "one_electron_levels_in_the_gap_eV": {"HSE06": ["3.99: up, empty, 56% on P, 24% on B, 20% on N", "5.14: up, empty, 63% on B, 25% on N, 11% on P", "5.31 (×2): up, empty, 67% on B, 25% on N, 8% on P", "5.63: up, empty, 43% on B, 43% on N, 14% on P", "1.81 (×2): down, empty, 77% on P, 13% on N, 10% on B", "4.45: down, empty, 42% on B, 37% on P, 21% on N", "5.30: down, empty, 55% on B, 28% on N, 17% on P", "5.45 (×2): down, empty, 68% on B, 24% on N, 8% on P"], "r²SCAN+rVV10 with spin–orbit coupling": ["1.02: empty", "1.05: empty", "3.17: empty", "3.75: empty", "4.41: empty", "4.58 (×3): empty", "4.70 (×2): empty", "5.09 (×4): empty", "5.19 (×3): empty"]}, "charge_correction_eV": 0.92, "nearest_atoms": ["P 0.00 0.00 2.43", "N 0.00 0.00 0.59", "B 0.00 -1.51 0.30", "B 1.30 0.75 0.30", "B -1.31 0.75 0.30"]}, {"charge": 0, "method": "HSE06", "net_spin_μB": 3, "structure": "One P lies 3.95 Å from the sheet's middle plane, in a hollow, with 1 N at 4.08 Å and 3 B at 4.11, 4.20 and 4.37 Å. No covalent bond's length joins the P to the sheet.", "largest_moments_μB": ["P 2.94"], "Bader_charges_e": ["P +0.01"], "one_electron_levels_in_the_gap_eV": {"HSE06": ["3.52 (×3): down, empty, 96% on P"], "r²SCAN+rVV10 with spin–orbit coupling": ["2.76: empty", "2.80 (×2): empty"]}, "nearest_atoms": ["P 0.00 0.00 3.94", "N -0.80 0.65 -0.01", "B -0.80 -0.79 -0.01", "B 0.44 1.37 -0.01", "N 0.44 -1.51 -0.01", "N 1.69 0.65 -0.01"], "next_states_found": [{"higher_by_eV": {"HSE06": 0.34}, "net_spin_μB": 1, "structure": "One P lies 2.03 Å from the sheet's middle plane, bridging two atoms, with 1 N at 1.92 Å and 1 B at 2.07 Å. The sheet bends by 0.4 Å across the cell."}]}, {"charge": -1, "method": "HSE06", "net_spin_μB": 0, "structure": "One P lies 1.76 Å from the sheet's middle plane, in line with a site of N along the normal, with 1 N at 1.92 Å and 3 B at 2.14 (×2) and 2.16 Å. The sheet bends by 0.5 Å across the cell.", "Bader_charges_e": ["P -0.24"], "one_electron_levels_in_the_gap_eV": {"HSE06": ["0.38: filled, 86% on N, 14% on B", "2.41 (×2): filled, 48% on P, 29% on N, 23% on B"], "r²SCAN+rVV10 with spin–orbit coupling": ["0.17 (×2): filled", "0.39 (×2): filled", "2.27 (×4): filled"]}, "charge_correction_eV": 0.93, "nearest_atoms": ["P 0.00 0.00 2.15", "N 0.00 0.00 0.22", "B 1.25 0.72 0.57", "B 0.00 -1.45 0.56", "B -1.25 0.72 0.55"], "next_states_found": [{"higher_by_eV": {"HSE06": 0.1}, "net_spin_μB": 2, "structure": "One P lies 2.51 Å from the sheet's middle plane, in line with a site of B along the normal, with 1 B at 2.07 Å. The sheet bends by 0.5 Å across the cell."}]}], "lowest_neutral_shapes_of_the_search": [{"method": "r²SCAN+rVV10, roughly, in the small cell", "above_the_lowest_eV": 0.0, "net_spin_μB": 3, "structure": "One P lies 3.36 Å from the sheet's middle plane, leaning from its nearest atom, with 1 B at 3.45 Å. No covalent bond's length joins the P to the sheet."}, {"method": "r²SCAN+rVV10, roughly, in the small cell", "above_the_lowest_eV": 0.28, "net_spin_μB": 1, "structure": "One P lies 2.02 Å from the sheet's middle plane, bridging two atoms, with 1 N at 1.92 Å and 1 B at 2.08 Å. The sheet bends by 0.2 Å across the cell."}, {"method": "r²SCAN+rVV10, roughly, in the small cell", "above_the_lowest_eV": 0.57, "net_spin_μB": 1, "structure": "One P lies 3.22 Å from the sheet's middle plane, bridging two atoms, with 1 N at 3.29 Å and 1 B at 3.32 Å. No covalent bond's length joins the P to the sheet."}], "run_times": ["r²SCAN+rVV10 single point in our DFT code (50 atoms): 9 s on 4 vCPUs (AMD EPYC).", "r²SCAN+rVV10 rough relaxations of the search, up to eight in turn, in our DFT code, 19 runs (51 atoms): 28 to 5,671 s each on 4 vCPUs (AMD EPYC, Intel Xeon).", "relaxations with a learned potential, and not DFT (51 atoms): 7 s on one shared H100.", "relaxations with the learned potential PET-MAD, and not DFT (51 atoms): 94 s on 16 vCPUs (Intel Xeon).", "r²SCAN+rVV10 single point in our DFT code, 5 runs (162 to 163 atoms): 28 to 111 s each on 16 vCPUs (AMD EPYC, Intel Xeon).", "r²SCAN+rVV10 relaxation in our DFT code, 9 runs (163 atoms): 109 to 1,743 s each on 16 vCPUs (AMD EPYC, Intel Xeon, Intel Xeon 6975P-C).", "HSE06 single point in our DFT code (162 atoms): 16 s on one H200.", "HSE06 relaxation in our DFT code, 4 runs (163 atoms): 201 to 1,820 s each on 16 vCPUs (AMD EPYC, Intel Xeon).", "HSE06 relaxation in our DFT code, 5 runs (163 atoms): 22 to 96 s each on one H100.", "HSE06 search for a lower electronic state in our DFT code, 4 runs (163 atoms): 26 to 53 s each on one H100.", "r²SCAN+rVV10 search for a lower electronic state in our DFT code, 3 runs (163 atoms): 116 to 280 s each on 16 vCPUs (AMD EPYC, Intel Xeon).", "screened hybrid single point in our DFT code (162 atoms): 33 s on one H200.", "screened hybrid single point with a search for a lower electronic state in our DFT code, 3 runs (163 atoms): 39 to 82 s each on one H100.", "rev-vdW-DF2 single point in our DFT code (162 atoms): 27 s on 16 vCPUs (AMD EPYC).", "rev-vdW-DF2 relaxation with a search for a lower electronic state in our DFT code, 3 runs (163 atoms): 159 to 680 s each on 16 vCPUs (Intel Xeon).", "r²SCAN+rVV10 spin–orbit single point in our DFT code (162 atoms): 14 s on one H200.", "r²SCAN+rVV10 spin–orbit single point with a search for a lower electronic state in our DFT code, 3 runs (163 atoms): 16 to 24 s each on one H100."]}